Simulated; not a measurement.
{"formula": "BiAlO3", "space_group": "P2_1/c", "property": "elastic stiffness", "method": {"name": "r²SCAN, from the stresses under strains of about 1% with the atoms relaxed, at 0 K", "program": "dft", "known_error": "In our tests of r²SCAN on semiconductors and insulators without moments, the bulk modulus was typically 6% from the measured one (167 crystals), and the shear modulus 4%, mostly too high (57)."}, "notes": ["The constants are the independent ones, in Voigt's notation, with x along a and y in the plane of a and b.", "The first three moduli are a polycrystal's, as Hill's means of Reuss's and Voigt's bounds, and they give the sound speeds and the Debye temperature. The hydrostatic bulk modulus is a single crystal's, in the limit of zero pressure. The minimum conductivity is Cahill's estimate of what vibrations alone would carry in the same solid fully disordered, at high temperature, and isn't the crystal's.", "An elastically stable crystal can still have unstable vibrations.", "The values leave out spin–orbit coupling.", "The remaining notes are on the crystal's structure and ground state.", "With spin–orbit coupling a gap in r²SCAN is usually too narrow, so it needn't be nearer the real one than the gap without."], "caution": "Some of these results are doubtful; see the notes after them.", "structure": {"cell": {"a": 7.154, "b": 5.027, "c": 8.712, "beta": 117.71}, "sites": [["Bi", "4e", 0.2103, 0.2235, 0.1193], ["Al", "4e", 0.4057, 0.7399, 0.4871], ["O", "4e", 0.1531, 0.6453, 0.472], ["O", "4e", 0.3348, 0.0708, 0.382], ["O", "4e", 0.4769, 0.5474, 0.3478]], "relaxed_in": "r²SCAN", "starting_structure": "a calculated one from the Alexandria database"}, "values": {"bulk_modulus_GPa": 52.0, "shear_modulus_GPa": 29.5, "young_modulus_GPa": 74.5, "poisson_ratio": 0.26, "elastically_stable": true, "elastic_constants_GPa": {"C11": 190, "C12": 50.0, "C13": 44.5, "C22": 189, "C23": 18.5, "C33": 52.4, "C44": 44.8, "C55": 9.9, "C66": 43.1, "C15": 11.3, "C25": 7.9, "C35": 13.4, "C46": -8.4}, "density_g_per_cm3": 6.8, "hydrostatic_bulk_modulus_GPa": 30.8, "bulk_modulus_bounds_GPa": [30.8, 73.1], "shear_modulus_bounds_GPa": [18.2, 40.8], "universal_anisotropy_index": 7.6, "bulk_over_shear_modulus": 1.76, "young_moduli_along_x_y_z_GPa": [146, 173, 29.4], "linear_compressibilities_along_x_y_z_per_TPa": [0.01, 4.26, 28.2], "longitudinal_sound_speed_km_per_s": 3.66, "transverse_sound_speed_km_per_s": 2.08, "mean_sound_speed_km_per_s": 2.32, "debye_temperature_K": 287, "minimum_lattice_thermal_conductivity_W_per_m_K": 0.75}, "measured": ["Measured on BiAlO3 (perovskite, R3c): density 8.201 g/cm³ (from unit-cell volume)."], "ground_state": {"method": "r²SCAN", "program": "dft", "energy_above_hull_meV_per_atom": 103, "magnetic_order": "none"}, "notes_on_the_results": {"notes": ["The crystal is so anisotropic that its polycrystal's moduli are only a rough guide.", "The remaining notes are on the crystal's structure and ground state.", "Another structure of this formula, one built by analogy with a form of BiGaO₃, in space group Pcca, lies 57 meV per atom below the crystal.", "Another structure of this formula, a measured one (COD 4002369) in space group R3c, lies 50 meV per atom below the crystal.", "Without spin–orbit coupling, a wide gap in r²SCAN of an oxide of Bi is typically within about 10% of the measured edge of absorption."]}, "run_times": {"this_property": ["r²SCAN relaxation in a fixed cell for the elastic constants, 9 runs (20 atoms, 72 k-points): from 7 s (3 steps) to 36 s (6 steps) on 16 vCPUs, summing to 3.0 min."]}}